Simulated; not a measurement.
{"formula": "Ca2Sb2O7", "space_group": "Imma", "property": "surface energy and band edges", "of": {"face": "(1 1 0)", "terminations": ["half a plane of O, with O at 0.46 Å and 2 O at 0.94 Å beneath it as cut", "half a plane of O, with O at 0.46 Å and 2 O at 0.94 Å beneath it as cut"]}, "method": {"name": "r²SCAN on a slab, with HSE06 for the band edges that are marked so", "program": "dft", "known_error": "In our tests on ten faces, ionisation energies were on average 0.4 eV off in HSE06 and 0.8 in r²SCAN, and up to 1.1 and 1.7 too low (MgO), and seven faces' affinities 0.3 and 0.4 eV off on average, and up to 0.9 and 1.2; the surface energy is untested."}, "notes": ["The band edges are the crystal's own, and leave out the face's states in the gap, which either side may hold.", "The cut leaves half of one plane on each side, and a face that ends in a whole plane can have very different values.", "The cut breaks 10.6 Ca–O (2.43 to 2.80 Å) and 6.4 Sb–O (1.97 to 2.00 Å) bonds per nm², for the two new faces together.", "The slab's two sides end in the same planes, but their atoms may lie differently, so its energy and stress are their means, and any pair of numbers has one for each.", "The slab is bare and stoichiometric. A learned potential (PET-OMat) chose its cut and starting positions, from which r²SCAN relaxed it, with its middle held. A reconstruction may have been missed.", "The values leave out spin–orbit coupling.", "The remaining notes are on the crystal's structure and ground state.", "The gap in r²SCAN is typically 20 to 30% too narrow, by our tests."], "caution": "Some of these results are doubtful; see the notes after them.", "values": {"mean_surface_energy_J_per_m2": 1.3, "ionisation_energy_eV": [7.2, 7.18], "electron_affinity_eV": [4.46, 4.45], "ionisation_energy_hse06_eV": [8.0, 7.99], "electron_affinity_hse06_eV": [4.21, 4.21], "filled_surface_states_above_valence_top_eV": 0.68, "empty_surface_states_below_conduction_bottom_eV": 0.32, "mean_tensile_surface_stress_averaged_over_directions_N_per_m": 2.6, "outer_atoms_move_out_from_slab_middle_A": [{"O": -0.41}, {"O": -0.06}]}, "structure": {"cell": {"a": 7.314, "b": 10.228, "c": 7.479}, "sites": [["Ca", "4a", 0, 0, 0], ["Ca", "4c", 0.25, 0.25, 0.25], ["Sb", "4b", 0, 0, 0.5], ["Sb", "4d", 0.25, 0.25, 0.75], ["O", "4e", 0, 0.25, 0.8472], ["O", "8h", 0, 0.0938, 0.2713], ["O", "16j", 0.2086, 0.1182, 0.5634]], "relaxed_in": "r²SCAN", "starting_structure": "a calculated one from the Materials Project", "slab": {"atoms": 132, "thickness_A": 17.8, "surface_cell": {"a": 7.32, "b": 12.86, "gamma": 88.5}}}, "ground_state": {"method": "r²SCAN", "program": "dft", "energy_above_hull_meV_per_atom": 0, "magnetic_order": "none"}, "notes_on_the_results": {"notes": ["Relaxing forms new Sb–O bonds of 2.13 Å in place of severed ones.", "It moves O atoms by up to 1.4 Å, so the values are of a face that has rearranged, and may no longer end as it was cut.", "The surface stress isn't converged with thickness: a thinner slab gives 2.2 N/m.", "The remaining notes are on the crystal's structure and ground state.", "Only estimates put some other structures of this formula higher, so one may still be lower. They rest partly on a stored DFT result in the DFT code's r²SCAN+rVV10, shifted by a fit to the scale of the DFT code's r²SCAN, and partly on structures that a learned potential relaxed, and DFT didn't."]}, "run_times": {"this_property": ["The learned potential PET-OMat, first guess at the structure, which DFT may not use (22 atoms): 12 s on 4 vCPUs (AMD EPYC).", "The learned potential PET-OMat, screening and relaxations of candidate slabs, 4 runs (at most 128 atoms): from 2.4 min (1 face) to 6.3 min (12 faces) on 16 vCPUs, summing to 15 min.", "r²SCAN single point, 26 runs: from 11 s (44 atoms, 24 k-points) to 10 min (132 atoms, 40 k-points, cell with vacuum) on 16 vCPUs (AMD EPYC), summing to 58 min.", "r²SCAN single point, 4 runs: from 13 s (22 atoms, 36 k-points) to 30 s (44 atoms, 20 k-points) on 4 vCPUs (AMD EPYC), summing to 77 s.", "r²SCAN single point, 3 runs: from 19 s (22 atoms, 108 k-points) to 1.8 min (22 atoms, 704 k-points) on 4 vCPUs, summing to 3.2 min.", "r²SCAN single point (88 atoms, 6 k-points, cell with vacuum): 39 s on 16 vCPUs (AMD EPYC).", "r²SCAN relaxation in a fixed cell (88 atoms, 6 k-points, cell with vacuum, 7 steps): 6 s on one H100 GPU.", "r²SCAN relaxation in a fixed cell, 5 runs (cell with vacuum): from 50 s (66 atoms, 6 k-points, 9 steps) to 3.1 min (132 atoms, 6 k-points, 9 steps) on 16 vCPUs (AMD EPYC), summing to 8.8 min.", "r²SCAN single point with band energies (132 atoms, 6 k-points, bands at 17 k-points, cell with vacuum): 4.2 min on 16 vCPUs (AMD EPYC).", "r²SCAN single point with band energies, 2 runs (22 atoms, bands at 1 k-point): 9 s (3×3×3 k-mesh) and 12 s (45 k-points) on 4 vCPUs (AMD EPYC).", "HSE06 single point with band energies (22 atoms, 45 k-points, bands at 2 k-points): 33 s on 16 vCPUs (AMD EPYC).", "HSE06 single point, 2 runs (cell with vacuum): 85 s (88 atoms, 2 k-points) and 2.9 min (66 atoms, 6 k-points) on 16 vCPUs (AMD EPYC).", "Together these used 25 vCPU-hours and 6 s of an H100.", "These runs were for 8 cuts of its faces together."]}}